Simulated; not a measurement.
{"formula": "Tl2OsF6", "space_group": "P-3m1", "property": "band gap", "method": {"name": "HSE06, without phonons or spin–orbit coupling", "program": "dft", "known_error": "In our one test on a magnet of a 4d or 5d metal HSE06's gap was about 2 eV wider than the measured one, and in 44 magnetic insulators of 3d metals it missed by 0.7 eV on average."}, "notes": ["Whether the gap is direct is judged in the zone of the magnetic cell, which is twice as large as the crystal's primitive cell and folds its bands.", "Spin–orbit coupling, which is left out, may change this gap.", "The remaining notes are on the crystal's structure and ground state.", "The magnetic orders were compared without spin–orbit coupling, which is strong on Os, and can change which is lowest.", "r²SCAN can choose the wrong magnetic order, or give one to a crystal that really has none."], "caution": "The crystal's structure or ground state is in some doubt; see the notes after the results.", "values": {"band_gap_eV": 2.21, "gap_type": "indirect, but nearly direct", "least_direct_gap_eV": 2.22, "band_gap_with_spin_orbit_eV": null}, "structure": {"cell": {"a": 6.062, "c": 4.66}, "sites": [["Tl", "2d", "1/3", "2/3", 0.2927], ["Os", "1a", 0, 0, 0], ["F", "6i", 0.1594, 0.8406, 0.784]], "relaxed_in": "r²SCAN", "starting_structure": "a calculated one, made by putting other elements into a structure from the Materials Project or the Crystallography Open Database and relaxing it with the learned potential PET-OMat"}, "ground_state": {"method": "r²SCAN", "program": "dft", "energy_above_hull_meV_per_atom": 11, "band_gap_eV": 0.71, "band_gap_with_spin_orbit_eV": 0.5, "magnetic_order": "antiferromagnetic", "kind_of_order_is_decided_in_this_method": false}, "notes_on_the_results": {"notes": ["HSE06 with spin–orbit coupling isn't set up here for magnets. The change that the coupling makes in r²SCAN would leave a gap of 2.00 eV, but what it does to this partly filled shell there needn't hold in HSE06.", "The remaining notes are on the crystal's structure and ground state.", "The magnetic order is undecided, since the lowest states are too close to rank with confidence."]}, "run_times": {"this_property": ["HSE06 single point with band energies (18 atoms, 30 k-points, bands at 8 k-points, spin-polarised): 1.9 min on 16 vCPUs (Intel Xeon)."]}}